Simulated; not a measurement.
{"formula": "Li2CrTiO4", "space_group": "Pnma", "property": "relaxed structure and formation energy", "method": {"name": "r²SCAN+U (U = 1 eV on Cr and 1.4 eV on Ti)", "program": "dft", "known_error": "On oxides and halides with a U in our tests, it missed measured formation enthalpies by 0.03 eV per atom and volumes by 1% on average. Its competing phases and elements may have used any of our builds. Put on one zero, their energies agreed within 0.13 meV per atom in nine of ten, but about one magnetic run in fifty ended in another state."}, "notes": ["A learned potential took the relaxation's first steps, and DFT finished it. No distortion of lower symmetry was looked for, except any that an order of spins or orbitals brings, so the crystal may be unstable against one.", "The hull is built from a list of measured and predicted phases of these elements, in the same method. Most of those were relaxed by a learned potential and then loosely by DFT, which in a few left the potential's cell as it was.", "The energies of the metals with a U, and of O₂, F₂ and Cl₂, each have a shift that is fitted to measured formation enthalpies.", "A label such as Li1 counts that element's sites, in the structure's order.", "The formation energy is relative to bcc Li, Cr's fitted energy, Ti's fitted energy and O₂'s fitted energy.", "In our tests on oxides, the gap in r²SCAN with a U missed measured ones by 0.5 eV on average, and was about as often too wide as too narrow.", "r²SCAN+U can choose the wrong magnetic order, or give one to a crystal that really has none.", "With a U, an order of the d orbitals can distort a crystal far more than it really does."], "caution": "Some of these results are doubtful; see the notes after them.", "structure": {"cell": {"a": 5.882, "b": 5.93, "c": 8.338}, "sites": [["Li", "4a", 0, 0, 0], ["Li", "4c", 0.2469, 0.25, 0.2436], ["Cr", "4c", 0.2515, 0.25, 0.7549], ["Ti", "4b", 0, 0, 0.5], ["O", "4c", 0.231, 0.25, 0.5103], ["O", "4c", 0.2561, 0.25, 0.9928], ["O", "8d", 0.0016, 0.0194, 0.7472]], "relaxed_in": "r²SCAN+U (U = 1 eV on Cr and 1.4 eV on Ti)", "before_relaxation": {"source": "a calculated one from the Materials Project", "space_group": "Imma", "cell": {"a": 5.908, "b": 5.983, "c": 8.388}, "sites": [["Li", "4a", 0, 0, 0], ["Li", "4c", 0.25, 0.25, 0.25], ["Cr", "4b", 0, 0, 0.5], ["Ti", "4d", 0.25, 0.25, 0.75], ["O", "8h", 0, 0.0106, 0.7434], ["O", "8i", 0.2343, 0.25, 0.5056]]}}, "values": {"formation_energy_eV_per_atom": -2.619, "energy_above_hull_meV_per_atom": 37, "band_gap_eV": 0.97, "gap_is_direct": false, "least_direct_gap_eV": 1.04, "density_g_per_cm3": 4.06, "volume_Å3_per_atom": 9.09, "magnetic_order": "ferrimagnetic", "kind_of_order_is_decided_in_this_method": true, "net_moment_μB_per_formula_unit": 2.0, "dimensions_of_bonding": 3, "is_polar": false, "nearest_neighbours_Å": {"Cr–O": 1.98, "Ti–O": 2.01, "Li–O": 2.09}, "neighbours": {"Li1": "6 O (4 at 2.11 and 2 at 2.17 Å) [LiO₆ octahedron, angles 86 to 94°]", "Li2": "6 O at 2.09 to 2.23 Å [LiO₆ octahedron, angles 85 to 95°]", "Cr": "6 O (1 at 1.98, 4 at 2.01 and 1 at 2.04 Å) [CrO₆ octahedron, angles 86 to 94°]", "Ti": "6 O (2 at 2.01 and 4 at 2.06 Å) [TiO₆ octahedron, angles 85 to 95°]", "O1 and O2": "2 Ti at 2.01 to 2.06 Å, 1 Cr at 1.98 to 2.04 Å and 3 Li at 2.09 to 2.23 Å", "O3": "2 Cr at 2.01 Å, 1 Ti at 2.06 Å and 3 Li (1 at 2.11, 1 at 2.17 and 1 at 2.18 Å)"}, "shortest_distances_of_other_pairs_Å": {"Li–Li": 2.9, "Cr–Ti": 2.92, "Li–Ti": 2.92, "Li–Cr": 2.93, "Cr–Cr": 2.94, "Ti–Ti": 2.97}, "lowest_mixture_of_other_formulas": [{"formula": "Li2TiO3", "space_group": "C2/c", "share_of_atoms": 0.429, "formation_energy_eV_per_atom": -2.877, "structure_is_from": "the Materials Project"}, {"formula": "LiCrO2", "space_group": "R-3m", "share_of_atoms": 0.286, "formation_energy_eV_per_atom": -2.41, "structure_is_from": "the Materials Project"}, {"formula": "Li2CrTi3O8", "space_group": "P4_32_12", "share_of_atoms": 0.25, "formation_energy_eV_per_atom": -2.938, "structure_is_from": "the Materials Project"}, {"formula": "Cr", "share_of_atoms": 0.036}], "energy_above_that_mixture_meV_per_atom": 37}, "notes_on_the_results": {"notes": ["The crystal's relaxation began in space group Imma with 16 atoms in the primitive cell, and didn't keep that symmetry.", "Through its 6 O, Li1 shares edges with 6 Li, 4 Cr and 2 Ti, and corners with 6 Ti. Through its 6 O, Li2 shares edges with 6 Li, 2 Cr and 4 Ti, and corners with 6 Cr. Through its 6 O, Cr shares edges with 6 Li, 2 Cr and 4 Ti, and corners with 6 Li. Through its 6 O, Ti shares edges with 6 Li, 4 Cr and 2 Ti, and corners with 6 Li.", "Another structure of this formula, one from the Materials Project in space group Imma, lies 3 meV per atom above the crystal, which counts as a tie, and has nearly the same volume.", "The lowest calculated mixture of competing phases rests on the fitted energy of Cr, with which that metal's compounds are usually off by 0.1 eV for each of its atoms, and seldom by over 0.3. Alloys and other metal-rich compounds of Cr are left out in r²SCAN+U, and one of them might lower the mixture.", "In rougher runs, whose k-points may differ, another magnetic order lies only 1.9 meV per Cr or Ti atom above the one that is given, and has a gap in r²SCAN+U that is about 0.5 eV wider.", "Occupations of the d shells' natural orbitals, out of 1 for each spin, with U = 1 eV on Cr and 1.4 eV on Ti: Cr, majority 0.99, 0.98 × 2, 0.31, 0.30 and minority 0.25, 0.24, 0.12 × 2, 0.10; Ti, majority 0.92, 0.25, 0.22, 0.15, 0.13 and minority 0.23, 0.21, 0.11 × 2, 0.09.", "The electrons with a U may settle in several states, and this is the lowest that a search found in this cell. The orbitals with a U have less symmetry than the starting structure, and the atoms were free to follow.", "The band gap is indirect, from the zone-boundary point k = (0, 0.5, 0) to Γ. Both edges of the gap belong to the minority spin. The least direct gap within one spin lies at Γ. Here k is in the reciprocal axes of the conventional cell."]}, "run_times": {"relaxation_and_ground_state": ["The learned potential PET-OMat, first guess at the structure, which DFT may not use (16 atoms): 8 s on 4 vCPUs (AMD EPYC).", "r²SCAN+U single point, 4 runs (16 atoms, 4×4×4 k-mesh, spin-polarised): 21 to 75 s each on 4 vCPUs (Intel Xeon), summing to 3.0 min.", "r²SCAN+U search for the lowest filling of the orbitals, 2 runs (16 atoms, 16 k-points, spin-polarised, light settings): 52 s to 9.7 min each on 4 vCPUs (Intel Xeon).", "r²SCAN+U search for the lowest filling of the orbitals (64 atoms, 4 k-points, spin-polarised, light settings): 3.5 min on 16 vCPUs (Intel Xeon).", "r²SCAN+U single point, 5 runs (16 atoms): from 16 s (5×5×5 k-mesh, light settings) to 58 s (4×4×4 k-mesh, spin-polarised) on 4 vCPUs (Intel Xeon), summing to 2.7 min.", "r²SCAN+U single point, 28 runs (spin-polarised): from 7 s (16 atoms, 5×5×5 k-mesh, light settings) to 3.3 min (64 atoms, 32 k-points, light settings) on 16 vCPUs (Intel Xeon), summing to 24 min.", "r²SCAN+U relaxation, 15 runs (spin-polarised): from 23 s (16 atoms, 5×5×5 k-mesh, 8 steps) to 8.3 min (64 atoms, 90 k-points, 2 steps) on 16 vCPUs, summing to 50 min.", "r²SCAN+U single point with band energies, 2 runs (32 atoms, 150 k-points, spin-polarised): 43 s (bands at 108 k-points) and 59 s (bands at 15 k-points) on 16 vCPUs (Intel Xeon).", "Together these used 22 vCPU-hours."]}}